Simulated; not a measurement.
{"kind": "the pinning of a ferroelectric domain wall by a point defect", "material": "PbTiO₃", "phase": "the tetragonal perovskite (P4mm), whose non-polar parent is cubic", "condition": "a bulk crystal with a and b held at SrTiO₃'s measured lattice constant (doi:10.1007/s002690000103) and c relaxed, as in an epitaxial film", "wall": "180° wall on (100)", "defect": "a vacancy of Pb paired with a vacancy of O, neutral", "site": "at (0, 0, 0) and (−0.5, 0, −0.5) of the non-polar parent's cell", "method": "Plane-wave PAW DFT at 0 K, with no applied field and no zero-point energy, in our DFT code, whose builds are named with the runs below. The main method is r²SCAN+rVV10, on whose forces the structures were relaxed. The periodic cell has 180 sites and two walls, and is 35 Å long. Its vectors are held at the clean cell's, midway through a step. The defect repeats every 7.8 Å along the wall, one to 65 Å², and every energy is for that area. One wall was put at 4 places, 3.9 Å apart. At each, the defect began on its own site, wherever the switching had carried that, and its diffusion wasn't searched. Deep in a domain the defect lies 10.7 Å or more from either wall. Each time DFT relaxed it, the learned potential PET-MAD then relaxed 11 shaken copies, and DFT tried the lowest other forms that it found, and those from the wall's other places, if any. A wall's stated distance leaves out any slide or lean of under a fifth of a step. At its lowest place, the host's moves and any empty site count from a clean cell whose wall lies only about there, which can shift them by 0.1 Å or more. A climbing elastic band joins each place to the next. It began on the clean wall's path, and on another too where PET-MAD found a lower one from other orders of the moving rows. The wall was held flat, so that all the rows of atoms in one plane reverse together, and PET-MAD proposed the band's steps. A wall that moves row by row meets lower barriers. The values in r²SCAN, PBEsol, LDA and HSE06 are single points on the main method's structures, which tend to agree better than separate relaxations would. In one test such points' barriers in the LDA and HSE06 changed by 15 mJ/m² with the cell's length, or about a fifth of a typical 180° wall's. Our DFT code's energies are on a shifted 3×3×1 k-mesh, where the relaxations and the images of the bands had 2×2×1, at a cutoff of 540 eV (510 in HSE06). Its search for lower electronic states was on for each of those points, which were closed shells, without spin.", "numerical_checks": "For 55 cases in AlN, GaN and ZnO, a cell of 1.5 or 2 times the area, with longer columns, changed 54 bindings by 0.012 eV on average (7% of their mean size, and 0.15 eV at most, though some under 0.04 eV rose by half or more), and one by 0.22 eV, or 46% (GaN's N vacancy with a charge of +3, which took another form in the wider cell). But the barrier through the defect, less the clean wall's, fell in 46 of the 47 that have one, on average by about 100% of its mean size, and in nine enough to change its sign. For three defects in PbTiO₃, at 2.25 times the area, those two changes were 27% and 87%. For six at HfO₂'s Pbca wall, at twice the area, they were 7% and 104%, and for a charged vacancy the second changed sign. At another of HfO₂'s (010) walls three bindings fell by 8 to 38%, most for a charged vacancy that had held the wall partway through a step. So barriers, and such bindings, hold only for the cell that is named. Other walls of fluorites, and the niobates, hadn't been compared so. In 16 cases VASP's bindings on the same structures differed by 4% on average. Three times as many shaken copies changed none of 15 defects in AlN, HfO₂ and PbTiO₃ by over 1 meV, but shakes can miss a lower form altogether. Only fluorites can have had such starts, and the method says if they did. ", "series": ["The 180° wall on (100), in PbTiO₃, a bulk crystal with a and b held at SrTiO₃'s measured lattice constant (doi:10.1007/s002690000103) and c relaxed, as in an epitaxial film, with a defect at (0, 0, 0) and (−0.5, 0, −0.5) of the non-polar parent's cell, in a supercell of 180 sites, changing the defect"], "lab_check": "No measured barrier or binding energy was found, nor any directly measured wall energy, so those are unchecked. The check on walls' widths was missed. In the main method PbTiO₃'s 90° wall has a width 2ξ of 3.5 Å, against 10 to 15 Å imaged at room temperature (65 to 77% less), and its energy of 70 mJ/m² is 40% above an estimate from those images (both as quoted in arXiv:cond-mat/0109257). Its 180° wall on SrTiO₃'s lattice goes from −90% to +90% in 1.4 cells, against 2 to 3 (arXiv:2209.01912). BaTiO₃'s 90° wall couldn't be compared, since its unstrained tetragonal phase is unstable at 0 K. PbTiO₃'s c/a is 1.086 in the main method and 1.167 in plain r²SCAN, against 1.064 at room temperature (2 and 10% more; doi:10.1107/S2052520616005114). Fe paired with an oxygen vacancy pins walls more than Nb does, as the hardening of PZT suggests (PMC5458888).", "frame": "The wall lies in the xy plane, with the domain A above it and B below, and a step moves it upwards, so that B grows. From the non-polar parent, A's cations are shifted against its anions towards +x, and B's towards −x, and at a 90° wall both towards +z as well. A row is a line of atoms along x.", "meanings": "The binding energy is how far the lowest of the wall's places lies below the defect deep in the domain that it prefers. It's about zero or negative for a defect that repels the wall. The highest climb is the largest rise from any place to a later one as the wall passes, where steps beyond those calculated are taken to have the clean barrier.", "binding_energy_eV": {"r²SCAN+rVV10": 0.259, "r²SCAN": 0.266, "PBEsol": 0.231, "LDA": 0.277, "HSE06": 0.312}, "energy_deep_in_B_less_that_deep_in_A_eV": {"r²SCAN+rVV10": -0.435, "r²SCAN": -0.445, "PBEsol": -0.411, "LDA": -0.478, "HSE06": -0.507}, "clean_wall's_barrier_eV": {"r²SCAN+rVV10": 0.335, "r²SCAN": 0.349, "PBEsol": 0.336, "LDA": 0.379, "HSE06": 0.417}, "barrier_of_the_step_through_the_defect_upwards_and_downwards_eV": {"r²SCAN+rVV10": [0.271, 0.625], "r²SCAN": [0.281, 0.648], "PBEsol": [0.283, 0.6], "LDA": [0.299, 0.7], "HSE06": [0.348, 0.803]}, "highest_climb_to_pass_the_defect_upwards_and_downwards_eV": {"r²SCAN+rVV10": [0.594, 1.029], "r²SCAN": [0.614, 1.059], "PBEsol": [0.567, 0.977], "LDA": [0.656, 1.134], "HSE06": [0.729, 1.236]}, "agreement": "The methods agree on the sign of the defect's binding energy to the wall, and span 26% of the largest value. The methods agree on the sign of the barrier of the step through the defect, as the mean of its two directions, less the clean wall's, and span 34% of the largest value. The methods agree on the sign of the highest climb to pass the defect, in the harder direction, less the clean wall's barrier, and span 22% of the largest value.", "as_the_wall_passes": {"states": ["defect deep in A", "wall 6.8 Å below the pair's middle", "top of band 1", "wall 2.9 Å below the pair's middle", "top of band 2", "wall 1.0 Å above the pair's middle", "top of band 3", "wall 4.9 Å above the pair's middle", "defect deep in B"], "energies_eV": {"r²SCAN+rVV10": [0.0, -0.065, 0.085, -0.339, -0.068, -0.694, -0.284, -0.474, -0.435], "r²SCAN": [0.0, -0.065, 0.094, -0.343, -0.062, -0.71, -0.285, -0.483, -0.445], "PBEsol": [0.0, -0.065, 0.087, -0.324, -0.042, -0.641, -0.251, -0.444, -0.411], "LDA": [0.0, -0.069, 0.091, -0.354, -0.055, -0.755, -0.295, -0.501, -0.478], "HSE06": [0.0, -0.062, 0.142, -0.364, -0.016, -0.819, -0.294, -0.539, -0.507]}}, "in_r²SCAN+rVV10": {"clean_wall_energy_mJ_per_m2": 177, "single_domain": {"lattice_Å": {"a": 3.905, "c": 4.133}, "tensile_stress_GPa": {"a": 1.4, "c": 0.0}, "change_of_polarisation_as_the_wall_passes_by_Berry_phases_µC_per_cm2": 180.6}, "deep_in_A": {"a vacancy of Pb": {"distances_of_the_nearest_counter_ions_from_the_empty_site_Å": [2.61, 2.64, 2.67, 2.68, 2.77, 2.78]}, "a vacancy of O": {"distances_of_the_nearest_counter_ions_from_the_empty_site_Å": [2.12, 2.12, 2.7, 2.73, 3.16, 4.22]}, "from_the_first_part_to_the_second_Å": [-2.55, -0.01, -1.96], "furthest_move_of_a_host_atom": "O, by 0.28 Å"}, "deep_in_B": {"a vacancy of Pb": {"distances_of_the_nearest_counter_ions_from_the_empty_site_Å": [2.55, 2.56, 2.64, 2.74, 2.75, 2.83]}, "a vacancy of O": {"distances_of_the_nearest_counter_ions_from_the_empty_site_Å": [2.1, 2.11, 2.74, 3.14, 3.17, 4.11]}, "from_the_first_part_to_the_second_Å": [-1.58, -0.01, -1.95], "furthest_move_of_a_host_atom": "O, by 0.31 Å"}, "at_the_lowest_of_the_wall's_places": {"a vacancy of Pb": {"distances_of_the_nearest_counter_ions_from_the_empty_site_Å": [2.56, 2.62, 2.66, 2.77, 2.85, 2.88]}, "a vacancy of O": {"distances_of_the_nearest_counter_ions_from_the_empty_site_Å": [2.08, 2.11, 2.77, 2.93, 3.06, 4.17]}, "from_the_first_part_to_the_second_Å": [-1.95, -0.22, -1.97], "furthest_move_of_a_host_atom": "O, by 0.41 Å"}}, "from_the_last_filled_level_to_the_first_empty_one_on_the_k-mesh_deep_in_A_deep_in_B_and_at_the_lowest_place_eV": {"r²SCAN+rVV10": [2.46, 2.42, 2.4], "HSE06": [3.28, 3.31, 3.3], "with_the_walls_and_no_defect": {"r²SCAN+rVV10": 2.45, "HSE06": 3.34}}, "structure_in_r²SCAN+rVV10": {"about": "The atoms within 3.9 Å of the first-named part of the defect at the lowest of the wall's places, in Å from it.", "atoms": ["O -0.018 1.645 -1.966", "O -2.030 1.657 -0.045", "O -0.039 1.815 1.944", "O 2.105 1.795 -0.032", "O -0.018 -2.060 -1.966", "O 2.058 -0.206 2.005", "O -2.030 -2.071 -0.045", "O 2.172 -0.207 -1.964", "O -2.129 -0.206 2.038", "O -0.039 -2.226 1.944", "O 2.105 -2.208 -0.032", "Ti -1.818 1.689 1.846", "Ti 1.761 1.692 -1.899", "Ti -1.818 -2.100 1.846", "Ti 1.761 -2.106 -1.899", "Ti 2.217 1.696 1.925", "Ti -2.068 1.887 -1.925", "Ti 2.217 -2.107 1.926", "Ti -2.068 -2.301 -1.925", "Pb 0.235 3.701 0.209", "Pb 0.348 -0.204 3.874"]}, "run_times": ["r²SCAN+rVV10 relaxation of the unit cell in our DFT code, with starts or steps proposed by the learned potential PET-MAD, and its Berry phases, 2 runs (5 atoms): 31 to 37 s each on 8 vCPUs (AMD EPYC).", "r²SCAN+rVV10 relaxations and elastic bands of a clean wall in our DFT code, with starts or steps proposed by the learned potential PET-MAD (45 atoms): 1,074 s on 8 vCPUs (AMD EPYC).", "r²SCAN+rVV10 single points in our DFT code, with a search for lower electronic states (45 atoms): 263 s on 8 vCPUs (AMD EPYC).", "r²SCAN+rVV10 relaxations and elastic bands of the clean wall in the defect's cell, in our DFT code, with starts or steps proposed by the learned potential PET-MAD (180 atoms): 1,959 s on 16 vCPUs (AMD EPYC).", "r²SCAN+rVV10 relaxations of the defect with the wall at one place, in our DFT code, with starts or steps proposed by the learned potential PET-MAD, 6 runs (178 atoms): 284 to 791 s each on 16 vCPUs (AMD EPYC, AMD EPYC 9755, Intel Xeon).", "r²SCAN+rVV10 relaxations in our DFT code, where the defect's forms at the wall's places differed, from each other's: 6 s on 16 vCPUs (AMD EPYC).", "r²SCAN+rVV10 elastic bands of one step of the wall, in our DFT code, with starts or steps proposed by the learned potential PET-MAD, 3 runs (178 atoms): 1,394 to 3,027 s each on 16 vCPUs (Intel Xeon).", "r²SCAN+rVV10 elastic band in our DFT code, repeated with more images, with starts or steps proposed by the learned potential PET-MAD (178 atoms): 1,599 s on 16 vCPUs (AMD EPYC).", "r²SCAN+rVV10 single points in our DFT code, with a search for lower electronic states, 2 runs (178 to 180 atoms): 2,057 to 3,353 s each on 16 vCPUs (AMD EPYC, Intel Xeon 6975P-C).", "r²SCAN single points in our DFT code, with a search for lower electronic states, 2 runs (178 to 180 atoms): 1,977 to 3,054 s each on 16 vCPUs (AMD EPYC, Intel Xeon 6975P-C).", "PBEsol single points in our DFT code, with a search for lower electronic states, 2 runs (178 to 180 atoms): 1,201 to 1,249 s each on 16 vCPUs (AMD EPYC 9755, Intel Xeon).", "LDA single points in our DFT code, with a search for lower electronic states, 2 runs (178 to 180 atoms): 327 to 1,152 s each on 16 vCPUs (AMD EPYC, Intel Xeon 6975P-C).", "HSE06 single points in our DFT code, with a search for lower electronic states, 2 runs (178 to 180 atoms): 246 to 435 s each on one H100."]}